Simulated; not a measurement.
{"formula": "La3Pd2Sn4", "space_group": "C2/m", "property": "Bader charges", "method": {"name": "r²SCAN, with Bader's analysis of the density", "program": "our DFT code", "known_error": "In our tests on over 100 crystals, our DFT code's and VASP's mean charges of an element differed by 0.01 e in the median, and by about 0.3 e at most, in perchlorates, where our DFT code's match a calculation with all the electrons."}, "notes": ["Sites are numbered by element in the order of the structure's list, and are given only where an element's atoms differ by 0.05 e or more.", "A Bader charge is not an oxidation state: in a salt it's usually smaller, and in an alloy it also counts how the atoms share the space.", "Our own script averages the atoms' charges, and gives any maximum of the density on a bond between two like atoms of a non-metal or metalloid to those atoms.", "Electrons between the atoms, as in an electride, count as an atom's unless the density has a maximum there.", "The values leave out spin–orbit coupling."], "values": {"mean_charges_e": {"La": 1.55, "Pd": -1.03, "Sn": -0.65}, "charges_of_unlike_sites_e": {"Sn1": -0.61, "Sn2": -0.68}, "mean_basin_volumes_Å3": {"La": 24.3, "Pd": 26.2, "Sn": 30.4}}, "structure": {"cell": {"a": 11.914, "b": 4.702, "c": 9.068, "beta": 103.67}, "sites": [["La", "2a", 0, 0, 0], ["La", "4i", 0.3394, 0, 0.3424], ["Pd", "4i", 0.4024, 0, 0.7248], ["Sn", "4i", 0.0629, 0, 0.3843], ["Sn", "4i", 0.2723, 0, 0.9199]], "relaxed_in": "r²SCAN", "starting_structure": "a calculated one from the Alexandria database"}, "ground_state": {"method": "r²SCAN", "program": "our DFT code", "energy_above_hull_meV_per_atom": 19, "magnetic_order": "none"}, "run_times": {"this_property": ["Our DFT code, r²SCAN single point with Bader charges (9 atoms, 432 k-points): 25 s on 16 vCPUs (AMD EPYC)."]}}